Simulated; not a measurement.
{"series": "Wet etching of Si(OH)₃–CH₂F, with 3 further water molecules", "what_changes": "the etchant", "about": "These values are gathered from the members' own records, and the series may have further members that aren't given here. A pair of members is compared in the methods that have both. The methods disagree on it if two put it in opposite orders, each by more than any stated margin, and it's otherwise too close to tell if one is within that margin. Signs are counted likewise. A percentage is null where the mean size is within the margin. Agreement between methods doesn't show that they're right.", "quantities": [{"quantity": "the free-energy barrier at 25 °C, in kJ/mol, as the largest rise from the separate reactants, their complex or an intermediate", "methods_and_checks": ["Each cluster is a free molecule, whose name gives the bond that breaks after a dash, or as atoms 1 and 2 of its SMILES, and one step's rate isn't a film's etch rate. The functionals' values are def2-TZVPD single points by PySCF 2.15.1, in SMD water unless another continuum is named, on B3LYP-D4's structures, which a learned potential proposed, and with B3LYP-D4's vibrations. Any CCSD(T) is Psi4 1.11's DLPNO, with MP2's correction to the basis limit and ωB97M-V's solvation. The separate reactants are the cluster alone, and the etchant with its waters, each at 1 mol/L but for water, which is pure. Every method's barrier is along the path whose top is the lowest found by ωB97M-V, though it may start from a minimum beside that path, and every method's highest free energy is on that same path, which needn't be the lowest by the other methods. These calculations missed their check against measurements. ωB97M-V's barriers are 13 kJ/mol (17%) off on average for molecules in water, and order 49 of 53 clearly different pairs rightly, but its differences are about as far off as the measured ones are large. Against films' etch rates it's 27 kJ/mol (30%) off for Si, Ge and their compounds, and 44 (54%) too low for metals' oxides. It orders only 24 of 35 clear pairs of films rightly, and wrongly makes nitride faster than silica in dilute HF, and Ge slower than Si in H₂O₂.", {"for": ["OH⁻", "H₃O⁺ (hydrolysis)"], "about": "Water's own path also runs in such a bath, so a barrier above water's doesn't mean that this etchant slows the step."}, {"for": ["H₃O⁺ (hydrolysis)"], "about": "H₃O⁺ has to stay beside the bond, and one of its own few waters attacks, so its barrier is probably higher than in a bath. "}], "members": [{"member": "water", "note": "Associative.", "ωB97M-V": 177.4, "PBE0-D3(BJ)": 175.5, "r²SCAN-D4": 164.0, "LC-ωPBE-D3(BJ)": 188.8, "CCSD(T)": 189.0, "ωB97M-V in C-PCM": 181.8}, {"member": "OH⁻", "note": "Associative.", "ωB97M-V": 99.6, "PBE0-D3(BJ)": 111.2, "r²SCAN-D4": 106.4, "LC-ωPBE-D3(BJ)": 113.8, "CCSD(T)": 103.7, "ωB97M-V in C-PCM": 94.1}, {"member": "H₃O⁺ (hydrolysis)", "note": "Associative.", "PBE0-D3(BJ)": 189.7, "r²SCAN-D4": 176.3, "LC-ωPBE-D3(BJ)": 194.1, "CCSD(T)": 201.2, "ωB97M-V in C-PCM": 193.3}, {"member": "HF", "note": "Associative.", "ωB97M-V": 147.7, "PBE0-D3(BJ)": 148.0, "r²SCAN-D4": 132.5, "LC-ωPBE-D3(BJ)": 156.9, "CCSD(T)": 156.0, "ωB97M-V in C-PCM": 150.2}, {"member": "F⁻", "note": "Associative.", "ωB97M-V": 126.8, "PBE0-D3(BJ)": 134.2, "r²SCAN-D4": 121.6, "LC-ωPBE-D3(BJ)": 148.7, "CCSD(T)": 127.2, "ωB97M-V in C-PCM": 118.9}, {"member": "HF₂⁻", "note": "Associative. Its record lists a doubt.", "ωB97M-V": 137.7, "PBE0-D3(BJ)": 145.3, "r²SCAN-D4": 125.4, "LC-ωPBE-D3(BJ)": 152.6, "CCSD(T)": 147.5, "ωB97M-V in C-PCM": 140.9}]}, {"quantity": "the path's highest free energy above the separate reactants at 25 °C, in kJ/mol", "methods_and_checks": ["Each cluster is a free molecule, whose name gives the bond that breaks after a dash, or as atoms 1 and 2 of its SMILES, and one step's rate isn't a film's etch rate. The functionals' values are def2-TZVPD single points by PySCF 2.15.1, in SMD water unless another continuum is named, on B3LYP-D4's structures, which a learned potential proposed, and with B3LYP-D4's vibrations. Any CCSD(T) is Psi4 1.11's DLPNO, with MP2's correction to the basis limit and ωB97M-V's solvation. The separate reactants are the cluster alone, and the etchant with its waters, each at 1 mol/L but for water, which is pure. Every method's barrier is along the path whose top is the lowest found by ωB97M-V, though it may start from a minimum beside that path, and every method's highest free energy is on that same path, which needn't be the lowest by the other methods. These calculations missed their check against measurements. ωB97M-V's barriers are 13 kJ/mol (17%) off on average for molecules in water, and order 49 of 53 clearly different pairs rightly, but its differences are about as far off as the measured ones are large. Against films' etch rates it's 27 kJ/mol (30%) off for Si, Ge and their compounds, and 44 (54%) too low for metals' oxides. It orders only 24 of 35 clear pairs of films rightly, and wrongly makes nitride faster than silica in dilute HF, and Ge slower than Si in H₂O₂.", {"for": ["OH⁻", "H₃O⁺ (hydrolysis)"], "about": "Water's own path also runs in such a bath, so a barrier above water's doesn't mean that this etchant slows the step."}, {"for": ["H₃O⁺ (hydrolysis)"], "about": "H₃O⁺ has to stay beside the bond, and one of its own few waters attacks, so its barrier is probably higher than in a bath. "}], "members": [{"member": "water", "ωB97M-V": 177.4, "PBE0-D3(BJ)": 175.5, "r²SCAN-D4": 164.0, "LC-ωPBE-D3(BJ)": 188.8, "CCSD(T)": 189.0, "ωB97M-V in C-PCM": 181.8}, {"member": "OH⁻", "ωB97M-V": 86.8, "PBE0-D3(BJ)": 96.3, "r²SCAN-D4": 88.0, "LC-ωPBE-D3(BJ)": 106.7, "CCSD(T)": 89.5, "ωB97M-V in C-PCM": 76.0}, {"member": "H₃O⁺ (hydrolysis)", "PBE0-D3(BJ)": 189.7, "r²SCAN-D4": 176.3, "LC-ωPBE-D3(BJ)": 194.1, "CCSD(T)": 201.2, "ωB97M-V in C-PCM": 193.3}, {"member": "HF", "ωB97M-V": 147.7, "PBE0-D3(BJ)": 148.0, "r²SCAN-D4": 132.5, "LC-ωPBE-D3(BJ)": 156.9, "CCSD(T)": 156.0, "ωB97M-V in C-PCM": 150.2}, {"member": "F⁻", "ωB97M-V": 126.8, "PBE0-D3(BJ)": 134.2, "r²SCAN-D4": 121.1, "LC-ωPBE-D3(BJ)": 148.7, "CCSD(T)": 127.2, "ωB97M-V in C-PCM": 118.9}, {"member": "HF₂⁻", "ωB97M-V": 137.7, "PBE0-D3(BJ)": 145.3, "r²SCAN-D4": 125.4, "LC-ωPBE-D3(BJ)": 152.6, "CCSD(T)": 147.5, "ωB97M-V in C-PCM": 140.9}]}, {"quantity": "the free energy of the whole reaction with the neutral reagent, between separate molecules with no explicit water at 25 °C, in kJ/mol", "methods_and_checks": ["Each cluster is a free molecule, whose name gives the bond that breaks after a dash, or as atoms 1 and 2 of its SMILES, and one step's rate isn't a film's etch rate. The functionals' values are def2-TZVPD single points by PySCF 2.15.1, in SMD water unless another continuum is named, on B3LYP-D4's structures, which a learned potential proposed, and with B3LYP-D4's vibrations. Any CCSD(T) is Psi4 1.11's DLPNO, with MP2's correction to the basis limit and ωB97M-V's solvation. The separate reactants are the cluster alone, and the etchant with its waters, each at 1 mol/L but for water, which is pure.", "Against eight measured equilibria, ωB97M-V's net reactions are 28 kJ/mol (109%) too favourable for the four in which HF replaces a borate's OH, and 6 (47%) off on average for the rest.", {"for": ["HF"], "about": "Against the NBS tables (Wagman et al., J. Phys. Chem. Ref. Data 11, Suppl. 2, 1982), ωB97M-V in SMD hydrates a lone HF 14 kJ/mol (43%) too weakly, and a water 4 kJ/mol (16%) too strongly, which by itself makes the side with HF too high."}], "members": [{"member": "water", "ωB97M-V": -121.9, "PBE0-D3(BJ)": -117.6, "r²SCAN-D4": -125.3, "LC-ωPBE-D3(BJ)": -118.7, "CCSD(T)": -123.9, "ωB97M-V in C-PCM": -128.2}, {"member": "HF", "ωB97M-V": -156.1, "PBE0-D3(BJ)": -150.4, "r²SCAN-D4": -161.5, "LC-ωPBE-D3(BJ)": -151.7, "CCSD(T)": -159.1, "ωB97M-V in C-PCM": -160.0}], "agreement": {"margin": 4.0, "all methods": {"on_each_member's_sign": {"agree": 2, "disagree": 0}, "on_each_pair's_order": {"agree": 1, "disagree": 0}}, "PBE0-D3(BJ) against ωB97M-V": {"on_each_member's_sign": {"agree": 2, "disagree": 0}, "on_each_pair's_order": {"agree": 1, "disagree": 0}, "mean_difference": 5.0, "mean_absolute_difference_as_percent_of_the_mean_size": 3.6, "mean_absolute_difference_in_changes_between_members_as_percent_of_their_mean_size": 4.1}, "r²SCAN-D4 against ωB97M-V": {"on_each_member's_sign": {"agree": 2, "disagree": 0}, "on_each_pair's_order": {"agree": 1, "disagree": 0}, "mean_difference": -4.4, "mean_absolute_difference_as_percent_of_the_mean_size": 3.2, "mean_absolute_difference_in_changes_between_members_as_percent_of_their_mean_size": 5.8}, "LC-ωPBE-D3(BJ) against ωB97M-V": {"on_each_member's_sign": {"agree": 2, "disagree": 0}, "on_each_pair's_order": {"agree": 1, "disagree": 0}, "mean_difference": 3.8, "mean_absolute_difference_as_percent_of_the_mean_size": 2.7, "mean_absolute_difference_in_changes_between_members_as_percent_of_their_mean_size": 3.5}, "CCSD(T) against ωB97M-V": {"on_each_member's_sign": {"agree": 2, "disagree": 0}, "on_each_pair's_order": {"agree": 1, "disagree": 0}, "mean_difference": -2.5, "mean_absolute_difference_as_percent_of_the_mean_size": 1.8, "mean_absolute_difference_in_changes_between_members_as_percent_of_their_mean_size": 2.9}, "ωB97M-V in C-PCM against ωB97M-V": {"on_each_member's_sign": {"agree": 2, "disagree": 0}, "on_each_pair's_order": {"agree": 1, "disagree": 0}, "mean_difference": -5.1, "mean_absolute_difference_as_percent_of_the_mean_size": 3.7, "mean_absolute_difference_in_changes_between_members_as_percent_of_their_mean_size": 7.0}}}]}